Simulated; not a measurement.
{"material": "amorphous Zr₂Al₂O₇", "defect": "Cr in place of Al", "method": "These results are calculated by density functional theory, in the hybrid HSE06 unless a key names another functional. The film is modelled by 6 periodic cells, with no surface, which were chosen from 8 for a low energy and a wide gap. First the learned potential PET-MAD-S 1.6 quenched them from the melt at about 60 K/ps, with springs to keep hot anions from pairing. r²SCAN then aged each by keeping whichever of over 100 local disturbances lowered it, and r²SCAN+rVV10 relaxed it to zero stress. Plain r²SCAN then relaxed its atoms once more. Each site is a random Al atom of a cell. The film only relaxes about the defect, and isn't melted or annealed with it, so an impurity that was there during growth may be bonded otherwise. Our plane-wave PAW DFT code relaxed each charge at fixed volume and spin, first in r²SCAN (500 eV) from distorted starts and from the neighbouring charges' structures, and then in HSE06 (450 eV) from the best of those, and at some sites also from the bond that two holes make in the cell with nothing added, at Γ. Spin–orbit coupling and zero-point motion are left out. Charged cells have Kumagai and Oba's correction, and vertical levels that of Gake et al., both in our own code, with the film's dielectric constants from perturbation theory in r²SCAN, at Γ in one to three of its cells. A carrier that is trapped away from the defect gets a point charge of its own, even in a neutral cell. Where such a neutral has one pair and no spin, the defect's point charge is shifted by the dipole of the ions' moves. With a distant carrier the correction is rough, and can be off by more than the error stated below.", "known_error": "In our tests, mostly on vacancies, H and main-group guests in oxides and nitrides, a site's thermodynamic level in HSE06 moved by 0.05 eV in VASP at the same structures (root mean square), by 0.2 in a cell four times as large, and by 0.2 with 60% more starts, which moved a mean of six sites by 0.1. Most hardly moved, and a few by 1 eV or more. Those starts moved HSE06's vertical levels by 0.4 eV, and formation energies in both HSE06 and r²SCAN by 0.2, apart from two sites in Si₃N₄. Where we compared them, HSE06's gaps of such cells lay from about 1.5 eV under measured ones (SiO₂ and AlN) to about 1 over (Nb₂O₅), so whether a level near an edge is in a real film's gap isn't settled.", "check_against_measurements": "In HSE06, eleven vertical levels in amorphous oxides were 0.9 eV from measured absorption, photoemission and detrapping energies (root mean square), which misses our bar of 0.6, though an absorption also has the attraction that these leave out. The error in a change was 1.2 eV, against 2.1 for predicting none. HSE06's thermodynamic levels in two silicate glasses failed against redox potentials in melts: under 80% of pairs were in order, and changes were worse than predicting none. A melt compensates each charge and these cells don't, and the errors follow the defect's charge, by about 1 eV for each unit.", "definitions": "A level is the Fermi level at which two relaxed charges are equal in energy, whatever barrier lies between them. A vertical level keeps the atoms of its first charge, and has no attraction between electron and hole. Each method's edges are its own highest filled and lowest empty levels of the same cell with nothing added. They can be tail states, and they and the film's own traps can lie on the miscoordinated atoms that a fast quench leaves. U is the level at which a charge gains an electron less that at which it loses one. It is given only at sites where every carrier is on or beside the defect, and the spin on the Cr changes in both steps with no bond between anions made or broken, so its mean needn't be the difference of the mean levels. A carrier counts as spread if under about half of it lies in a sphere of 15 atoms' volume. So small a cell can't hold a shallow, hydrogen-like state. A state with no unpaired electron is spin-restricted. Some vertical levels' final states were also tried with two unpaired electrons, of parallel or opposed spins, and the lowest that is on or beside the defect counts. Each method has its own state of each charge, which is the lowest that it found before any correction, except that one with a spread carrier has to be 0.7 eV lower to count, and one with a carrier trapped elsewhere 0.5 eV. Charges that weren't tried can be lower, as the film itself can trap further carriers. A bond is any contact within 0.45 Å of the covalent radii's sum that no third atom bridges at over 80°. But two cations, or two anions, that have two N or O neighbours in common count as bonded only if they share a filled orbital near the gap. Formation energies have the Fermi level at the method's own valence edge, and exchange atoms with bcc Cr and fcc Al. They leave out what the glass itself gained, where undoing the defect shows a gain. If the Cr held all the change, its formal valence would be the charge plus 3. An atom's spin or share is that in its Voronoi cell. Where a state lists contacts between the film's cations, two that have an N or O neighbour in common appear only if they share a filled orbital near the gap. A real bond can be missing from that list.", "charges_tried": ["+3", "+2", "+1", "0", "−1"], "site": "3 of 6", "place_angstrom": [2.24, 8.37, 7.06], "bonds_of_the_Al_that_was_there_in_r2scan": "O at 1.79, O at 1.84, O at 1.88, O at 1.90, O at 1.92 Å", "the_host_cells_atoms_by_number_of_bonds_in_r2scan": {"Al": {"4": 6, "5": 11, "6": 3}, "O": {"2": 1, "3": 41, "4": 27, "5": 1}, "Zr": {"6": 5, "7": 9, "8": 6}}, "structure_before_relaxing_made_from_the_r2scan_host": {"lattice_angstrom": [[10.714, -0.112, -0.117], [-0.111, 10.955, 0.181], [-0.117, 0.184, 10.579]], "positions_angstrom": {"Al1": [8.22, 5.97, 4.53], "Al2": [-0.12, 9.54, 8.45], "Al3": [1.67, 11.92, 8.99], "Al4": [3.03, 5.37, 9.95], "Al5": [2.36, 6.04, 5.57], "Al6": [3.88, 1.42, 3.73], "Al7": [3.09, 9.42, 4.25], "Al8": [5.32, 5.04, 1.35], "Al9": [0.44, 10.5, 5.94], "Al10": [8.19, 6.18, 1.5], "Al11": [6.21, 10.92, 4.42], "Al12": [10.07, 7.25, 6.2], "Al13": [9.05, 4.87, 7.51], "Al14": [2.43, 8.72, 9.98], "Al15": [0.48, 9.7, 2.77], "Al16": [6.4, 0.67, 9.99], "Al17": [9.58, 0.92, 4.0], "Al18": [8.04, 8.99, 10.18], "Al19": [10.27, 1.46, 7.39], "O20": [3.46, 7.43, 6.14], "O21": [1.35, 4.75, 6.34], "O22": [5.18, 2.95, 7.46], "O23": [4.55, 4.38, 10.53], "O24": [7.58, 3.0, 1.59], "O25": [10.49, 10.19, 4.18], "O26": [0.03, 1.33, 9.42], "O27": [7.52, 8.66, 8.51], "O28": [3.18, 10.85, 3.2], "O29": [9.52, 5.05, 0.88], "O30": [9.71, 9.64, 9.77], "O31": [1.08, 7.31, 6.11], "O32": [3.54, 7.08, 9.63], "O33": [7.69, 10.77, 10.78], "O34": [8.66, 0.64, 7.5], "O35": [5.28, 4.23, 2.88], "O36": [8.04, 10.95, 4.48], "O37": [4.25, 8.09, 3.63], "O38": [9.62, 4.55, 9.16], "O39": [3.62, 9.01, 1.01], "O40": [9.45, 2.41, 0.06], "O41": [1.24, 5.3, 9.75], "O42": [9.86, 9.13, 6.68], "O43": [9.32, 5.28, 5.77], "O44": [4.66, 10.03, 5.07], "O45": [3.22, 2.28, 2.34], "O46": [9.79, 1.19, 2.27], "O47": [10.56, 1.17, 5.52], "O48": [6.85, 3.41, 5.56], "O49": [5.54, 9.14, 7.09], "O50": [0.85, 3.25, 1.36], "O51": [8.86, 7.26, 0.18], "O52": [2.43, 5.87, 3.78], "O53": [8.99, 2.66, 4.07], "O54": [9.31, 3.02, 7.04], "O55": [4.94, 0.8, 0.14], "O56": [1.74, 8.62, 3.27], "O57": [7.41, 7.53, 2.46], "O58": [2.77, 5.2, 1.28], "O59": [2.07, 10.51, 10.01], "O60": [8.18, 5.06, 3.06], "O61": [6.55, 6.13, 5.12], "O62": [6.73, 2.38, 9.48], "O63": [6.9, 5.35, 0.56], "O64": [1.14, 8.31, 8.6], "O65": [1.11, 2.54, 7.71], "O66": [3.78, 1.5, 5.49], "O67": [9.22, 7.45, 4.58], "O68": [6.28, -2.27, 10.36], "O69": [6.42, 0.61, 5.99], "O70": [7.17, 8.8, 5.33], "O71": [0.19, 4.42, 3.54], "O72": [3.35, 1.3, 7.99], "O73": [9.58, 9.36, 1.94], "O74": [1.88, 2.93, 4.71], "O75": [3.47, 9.21, 8.28], "O76": [1.38, 7.54, 0.54], "O77": [9.65, 6.64, 7.86], "O78": [4.77, 6.65, 1.66], "O79": [1.06, -0.05, 1.41], "O80": [2.39, 2.13, 10.19], "O81": [5.61, 6.62, 7.51], "O82": [6.43, 9.87, 2.97], "O83": [0.66, 10.96, 7.73], "O84": [7.36, 4.45, 8.02], "O85": [3.86, 4.81, 5.86], "O86": [3.2, 4.16, 8.53], "O87": [5.94, 11.2, 8.5], "O88": [2.13, 9.81, 5.86], "O89": [5.67, 1.46, 3.52], "Zr90": [3.04, 0.32, 0.98], "Zr91": [10.71, 3.5, 5.26], "Zr92": [9.77, 0.45, 11.0], "Zr93": [5.72, 4.83, 6.61], "Zr94": [4.5, 0.0, 6.83], "Zr95": [7.2, 2.18, 7.24], "Zr96": [2.76, 7.1, 2.16], "Zr97": [7.54, 9.91, 7.02], "Zr98": [5.23, 8.06, 8.8], "Zr99": [9.63, 3.32, 2.13], "Zr100": [2.14, 3.94, 2.8], "Zr101": [8.36, 9.04, 3.54], "Zr102": [10.45, 6.58, 9.86], "Zr103": [5.53, 8.5, 1.83], "Zr104": [5.37, 7.84, 5.46], "Zr105": [7.83, 4.01, 10.19], "Zr106": [4.36, 2.7, 9.4], "Zr107": [0.49, 3.38, 9.95], "Zr108": [6.79, 3.18, 3.46], "Zr109": [2.87, 3.12, 6.61], "Cr110": [2.24, 8.37, 7.06]}}, "gap_in_hse06_ev": 5.06, "gap_in_r2scan_ev": 3.94, "levels": [{"charges": "+3/+2", "above_valence_edge_in_hse06_ev": 0.53, "below_conduction_edge_in_hse06_ev": 4.53, "above_valence_edge_in_r2scan_ev": 0.15, "notes_on_hse06": ["Here a carrier lies mainly on the film's atoms beyond the defect's first neighbours at charge +3 and +2, in a trap that the film has anyway or that the defect made."]}, {"charges": "+2/+1", "above_valence_edge_in_hse06_ev": 1.36, "below_conduction_edge_in_hse06_ev": 3.71, "above_valence_edge_in_r2scan_ev": -0.05, "notes_on_hse06": ["Here a carrier lies mainly on the film's atoms beyond the defect's first neighbours at charge +2, in a trap that the film has anyway or that the defect made."]}, {"charges": "+1/0", "above_valence_edge_in_hse06_ev": 1.02, "below_conduction_edge_in_hse06_ev": 4.04, "above_valence_edge_in_r2scan_ev": 0.67}, {"charges": "0/−1", "above_valence_edge_in_hse06_ev": 3.23, "below_conduction_edge_in_hse06_ev": 1.83, "above_valence_edge_in_r2scan_ev": 2.73}, {"charges": "+2/0", "above_valence_edge_in_hse06_ev": 1.19, "below_conduction_edge_in_hse06_ev": 3.87, "above_valence_edge_in_r2scan_ev": 0.31, "notes_on_hse06": ["Here a carrier lies mainly on the film's atoms beyond the defect's first neighbours at charge +2, in a trap that the film has anyway or that the defect made."]}], "vertical_levels": [{"from_charge": "+1", "to_charge": "0", "above_valence_edge_in_hse06_ev": 2.56, "below_conduction_edge_in_hse06_ev": 2.5}, {"from_charge": "0", "to_charge": "+1", "above_valence_edge_in_hse06_ev": -0.22, "below_conduction_edge_in_hse06_ev": 5.28, "notes_on_hse06": ["Here it lies within the valence band."]}, {"from_charge": "0", "to_charge": "−1", "above_valence_edge_in_hse06_ev": 4.64, "below_conduction_edge_in_hse06_ev": 0.42}, {"from_charge": "−1", "to_charge": "0", "above_valence_edge_in_hse06_ev": 1.72, "below_conduction_edge_in_hse06_ev": 3.34}], "u_by_charge_in_hse06_ev": {"0": 2.21}, "states_in_hse06": [{"charge": "+3", "unpaired_electrons": 2, "carriers": "some trapped elsewhere in the film", "lowest_of_the_charges_tried_at_fermi_levels": "below 0.53 eV", "formation_energy_in_r2scan_ev": 1.79, "correction_included_in_hse06_ev": 1.22, "bonds_of_the_added_Cr": "O at 1.73, O at 1.82, O at 1.86, O at 1.92, O at 1.97 Å", "new_bonds_between_anions": ["O21–O74 at 1.46 Å"], "atoms_with_most_spin": [{"atom": "Cr110", "spin": 1.94}], "trapped_pairs": [{"what": "two holes, in a new bond", "mainly_on": [{"atom": "O21", "from_the_added_atom_angstrom": 4.0, "bonds": "O at 1.46, Al at 1.87, Zr at 2.16 Å"}, {"atom": "O74", "from_the_added_atom_angstrom": 5.3, "bonds": "O at 1.46, Zr at 2.11, Zr at 2.18, Zr at 2.52 Å"}]}], "other_minima": [{"uncorrected_energy_over_this_in_hse06_ev": 0.94, "unpaired_electrons": 2}, {"uncorrected_energy_over_this_in_hse06_ev": 2.1, "unpaired_electrons": 0, "carriers": "on or beside the defect"}], "unpaired_electrons_tried_in_either_method": [0, 2], "starts": {"HSE06": 4, "r²SCAN": 15}, "largest_force_ev_per_angstrom": 0.025, "relaxed_positions_of_atoms_that_moved_over_0.15_angstrom": {"O21": [1.36, 4.58, 5.96], "O31": [1.11, 7.13, 6.12], "O45": [3.07, 2.47, 2.77], "O66": [3.63, 1.5, 5.54], "O71": [0.12, 4.27, 3.54], "O74": [1.75, 3.44, 5.14], "Zr90": [3.04, 0.15, 0.9], "Zr91": [10.3, 3.42, 5.22], "Zr100": [2.05, 4.08, 2.72], "Zr109": [2.97, 3.08, 6.83]}}, {"charge": "+2", "unpaired_electrons": 3, "carriers": "some trapped elsewhere in the film", "lowest_of_the_charges_tried_at_fermi_levels": "above 0.53 eV and below 1.19 eV", "formation_energy_in_r2scan_ev": 1.94, "correction_included_in_hse06_ev": 0.66, "bonds_of_the_added_Cr": "O at 1.87, O at 1.92, O at 1.96, O at 1.98, O at 2.00 Å", "new_bonds_between_anions": ["O21–O74 at 1.46 Å"], "atoms_with_most_spin": [{"atom": "Cr110", "spin": 2.8}], "trapped_pairs": [{"what": "two holes, in a new bond", "mainly_on": [{"atom": "O21", "from_the_added_atom_angstrom": 4.0, "bonds": "O at 1.46, Al at 1.90, Zr at 2.15 Å"}, {"atom": "O74", "from_the_added_atom_angstrom": 5.3, "bonds": "O at 1.46, Zr at 2.10, Zr at 2.20, Zr at 2.50 Å"}]}], "other_minima": [{"uncorrected_energy_over_this_in_hse06_ev": 0.6, "unpaired_electrons": 1}, {"uncorrected_energy_over_this_in_hse06_ev": 0.6, "unpaired_electrons": 3}, {"uncorrected_energy_over_this_in_hse06_ev": 1.02, "unpaired_electrons": 1, "carriers": "on or beside the defect"}], "unpaired_electrons_tried_in_either_method": [1, 3], "starts": {"HSE06": 6, "r²SCAN": 19}, "largest_force_ev_per_angstrom": 0.026, "relaxed_positions_of_atoms_that_moved_over_0.15_angstrom": {"Al5": [2.48, 6.06, 5.43], "O20": [3.45, 7.55, 5.86], "O21": [1.4, 4.57, 5.9], "O31": [1.11, 7.05, 6.19], "O43": [9.23, 5.14, 5.75], "O45": [3.08, 2.4, 2.72], "O66": [3.63, 1.5, 5.53], "O71": [0.14, 4.25, 3.54], "O74": [1.79, 3.42, 5.11], "Zr90": [3.03, 0.16, 0.94], "Zr91": [10.32, 3.41, 5.23], "Zr100": [2.08, 4.04, 2.7], "Zr109": [2.96, 3.09, 6.82]}}, {"charge": "+1", "unpaired_electrons": 2, "carriers": "on or beside the defect", "formation_energy_in_r2scan_ev": 1.89, "correction_included_in_hse06_ev": 0.21, "bonds_of_the_added_Cr": "O at 1.73, O at 1.83, O at 1.87, O at 1.89, O at 1.99 Å", "atoms_with_most_spin": [{"atom": "Cr110", "spin": 1.94}], "other_minima": [{"uncorrected_energy_over_this_in_hse06_ev": -0.02, "unpaired_electrons": 4, "carriers": "some trapped elsewhere in the film"}, {"uncorrected_energy_over_this_in_hse06_ev": 1.35, "unpaired_electrons": 4, "carriers": "some trapped elsewhere in the film"}, {"uncorrected_energy_over_this_in_hse06_ev": 2.5, "unpaired_electrons": 2, "carriers": "some trapped elsewhere in the film"}], "unpaired_electrons_tried_in_either_method": [0, 2, 4], "starts": {"HSE06": 4, "r²SCAN": 14}, "largest_force_ev_per_angstrom": 0.044}, {"charge": "0", "unpaired_electrons": 3, "carriers": "on or beside the defect", "lowest_of_the_charges_tried_at_fermi_levels": "above 1.19 eV and below 3.23 eV", "formation_energy_in_r2scan_ev": 2.56, "bonds_of_the_added_Cr": "O at 1.87, O at 1.90, O at 1.96, O at 2.00, O at 2.01 Å", "atoms_with_most_spin": [{"atom": "Cr110", "spin": 2.79}], "unpaired_electrons_tried_in_either_method": [1, 3], "starts": {"HSE06": 1, "r²SCAN": 11}, "largest_force_ev_per_angstrom": 0.028, "relaxed_positions_of_atoms_that_moved_over_0.15_angstrom": {"O20": [3.43, 7.47, 5.97], "O64": [1.06, 8.3, 8.73]}}, {"charge": "−1", "unpaired_electrons": 4, "carriers": "on or beside the defect", "lowest_of_the_charges_tried_at_fermi_levels": "above 3.23 eV", "formation_energy_in_r2scan_ev": 5.3, "correction_included_in_hse06_ev": 0.03, "bonds_of_the_added_Cr": "O at 1.96, O at 1.96, O at 2.03, O at 2.06, O at 2.41 Å", "atoms_with_most_spin": [{"atom": "Cr110", "spin": 3.65}], "unpaired_electrons_tried_in_either_method": [0, 2, 4], "starts": {"HSE06": 1, "r²SCAN": 13}, "largest_force_ev_per_angstrom": 0.024, "relaxed_positions_of_atoms_that_moved_over_0.15_angstrom": {"O20": [3.45, 7.47, 5.88], "O64": [0.99, 8.26, 8.84], "O75": [3.53, 9.23, 8.47], "O88": [2.22, 10.05, 5.75], "Cr110": [2.25, 8.17, 7.25]}}]}